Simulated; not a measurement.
{"formula": "CrRh2Zn", "space_group": "P4/mmm", "property": "relaxed structure and formation energy", "method": {"name": "r²SCAN", "program": "dft", "known_error": "On magnetic metals in our tests, it missed measured formation enthalpies by 0.08 eV per atom and volumes by 2% on average. Its competing phases and elements may have used any of our builds. Put on one zero, their energies agreed within 0.13 meV per atom in nine of ten, but about one magnetic run in fifty ended in another state."}, "notes": ["A learned potential took the relaxation's first steps, and DFT finished it. No distortion of lower symmetry was looked for, except any that an order of spins or orbitals brings, so the crystal may be unstable against one.", "The hull is built from a list of measured and predicted phases of these elements, in the same method. Most of those were relaxed by a learned potential and then loosely by DFT, which in a few left the potential's cell as it was.", "In our tests the cohesive energies of 22 transition metals missed by 0.4 eV per atom on average, and a compound carries its elements' errors in proportion.", "The states at the Fermi level are averaged over about 0.1 eV.", "The formation energy is relative to antiferromagnetic bcc Cr, fcc Rh and hcp Zn.", "r²SCAN puts the magnetic metals Cr, Fe and Co too low in energy beside many of their compounds, so one that has been made can seem unstable, most of all where that element is among its competing phases. In our tests, the formation energies of CoSb, Co₂P, Zr₂Co, HfCo₂, FeGe, FeSi and Cr₃Si lay about 0.1 to 0.2 eV per atom above measured ones, but those of Pt's alloys with Cr or Fe (CrPt₃, FePt, FePt₃ and Fe₃Pt) lay about as far below.", "r²SCAN can give a metal moments that are too large, or that the real one lacks, and can choose the wrong order."], "caution": "Some of these results are doubtful; see the notes after them.", "structure": {"cell": {"a": 3.003, "c": 5.965}, "sites": [["Cr", "1a", 0, 0, 0], ["Rh", "2h", 0.5, 0.5, 0.2475], ["Zn", "1b", 0, 0, 0.5]], "relaxed_in": "r²SCAN", "before_relaxation": {"source": "a calculated one from the Alexandria database", "space_group": "P4/mmm", "cell": {"a": 3.023, "c": 6.009}, "sites": [["Cr", "1a", 0, 0, 0], ["Rh", "2h", 0.5, 0.5, 0.2435], ["Zn", "1b", 0, 0, 0.5]]}}, "values": {"formation_energy_eV_per_atom": -0.312, "energy_above_hull_meV_per_atom": 12, "cohesive_energy_eV_per_atom": 4.27, "band_gap_eV": 0.0, "states_at_fermi_level_per_eV_per_atom": 0.58, "unenhanced_sommerfeld_coefficient_mJ_per_K2_per_mol_of_atoms": 1.37, "density_g_per_cm3": 9.98, "volume_Å3_per_atom": 13.45, "magnetic_order": "antiferromagnetic", "kind_of_order_is_decided_in_this_method": true, "net_moment_μB_per_formula_unit": 0.0, "dimensions_of_bonding": 3, "is_polar": false, "nearest_neighbours_Å": {"Cr–Rh": 2.59, "Rh–Zn": 2.6}, "neighbours": {"Cr": "8 Rh at 2.59 Å, 2 Zn at 2.98 Å and 4 Cr at 3.00 Å", "Rh": "4 Cr at 2.59 Å, 4 Zn at 2.60 Å and 6 Rh (1 at 2.95, 4 at 3.00 and 1 at 3.01 Å)", "Zn": "8 Rh at 2.60 Å, 2 Cr at 2.98 Å and 4 Zn at 3.00 Å"}, "lowest_mixture_of_other_formulas": [{"formula": "CrRh3Zn2", "space_group": "Cmmm", "share_of_atoms": 0.75, "formation_energy_eV_per_atom": -0.377, "structure_is_by_analogy": true}, {"formula": "CrRh", "space_group": "P4/mmm", "share_of_atoms": 0.25, "formation_energy_eV_per_atom": -0.15, "structure_is_by_analogy": true}], "energy_above_that_mixture_meV_per_atom": 8}, "notes_on_the_results": {"notes": ["The crystal lies 12 meV per atom above another structure of this formula, one built by analogy in space group Fm-3m. That structure has a formation energy of −0.324 eV per atom and 13.4 Å³ per atom, and is listed with 4 atoms in its primitive cell. On its own mesh of k-points, that structure's gap is zero in r²SCAN.", "In its magnetic order, a distortion strains the crystal by up to 1.7%, which is averaged out in the structure that is given."]}, "run_times": {"relaxation_and_ground_state": ["The learned potential PET-OMat, first guess at the structure, which DFT may not use (4 atoms): 7 s on 4 vCPUs (AMD EPYC).", "r²SCAN single point, 12 runs: from 6 s (4 atoms, 192 k-points, spin-polarised) to 15 s (8 atoms, 400 k-points, spin-polarised, light settings) on 4 vCPUs (AMD EPYC), summing to 2.0 min.", "r²SCAN single point, 2 runs (spin-polarised): 12 s (8 atoms, 792 k-points) and 18 s (16 atoms, 250 k-points, light settings) on 16 vCPUs (AMD EPYC).", "r²SCAN relaxation (4 atoms, 648 k-points, spin-polarised, 7 steps): 18 s on 4 vCPUs (AMD EPYC).", "r²SCAN relaxation, 2 runs (spin-polarised): 14 s (8 atoms, 360 k-points, 7 steps) and 18 s (4 atoms, 3,872 k-points, 6 steps) on 16 vCPUs (AMD EPYC).", "r²SCAN single point with band energies (8 atoms, 792 k-points, bands at 328 k-points, spin-polarised): 23 s on 16 vCPUs (AMD EPYC).", "Together these used 32 vCPU-minutes."]}}